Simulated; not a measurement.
{"formula": "Ca2Au2In3", "space_group": "C2/m", "property": "plasma frequency and Fermi velocity", "method": {"name": "r²SCAN", "program": "The DFT code and BoltzTraP2 26.3.1", "known_error": "In our tests on 28 metals, its plasma frequencies missed the measured ones by 13% in the median and were mostly too high, most of all in the magnets Fe and FeSn, at 1.7 and 2.6 times the measured."}, "notes": ["BoltzTraP2 interpolated the bands from 2480 irreducible k-points. The sums over the Fermi surface are at 300 K, without spin–orbit coupling. The plasma frequency is Drude's, unscreened. All electrons are taken to have one mean free path λ, which isn't calculated. Correlations that make electrons heavier are left out."], "structure": {"cell": {"a": 10.885, "b": 4.479, "c": 7.603, "beta": 113.94}, "sites": [["Ca", "4i", 0.3538, 0, 0.2093], ["Au", "4i", 0.349, 0, 0.7853], ["In", "2a", 0, 0, 0], ["In", "4i", 0.1194, 0, 0.4415]], "relaxed_in": "r²SCAN", "starting_structure": "a calculated one from the Alexandria database"}, "values": {"plasma_frequency_eV": 5.13, "rms_fermi_velocity_1e5_m_per_s": 7.17, "resistivity_times_mean_free_path_1e-16_ohm_m2": 14.7, "lowest_plasma_frequency_eV": 4.25, "highest_plasma_frequency_eV": 5.94, "resistivity_times_mean_free_path_along_best_axis_1e-16_ohm_m2": 11.6, "resistivity_times_mean_free_path_along_worst_axis_1e-16_ohm_m2": 20.1}, "ground_state": {"method": "r²SCAN", "program": "dft", "energy_above_hull_meV_per_atom": 75, "magnetic_order": "none"}, "notes_on_the_results": {"notes": ["The plasma frequency is 5.94 eV at 22° from the normal to the ab plane, 5.05 along b and 4.25 at 4° from [10−1], with a root mean square of 5.13. On their own k-mesh, these sums have 0.47 states per eV and atom at the Fermi level.", "The resistivity times λ is 11.6 × 10⁻¹⁶ Ω m² at 24° from [101], 14.7 along b and 20.1 at 2° from [10−1], with a harmonic mean of 14.7."]}, "run_times": {"this_property": ["r²SCAN single point with band energies, 8 runs (7 atoms, 288 k-points): from 10 s (bands at 128 k-points) to 21 s (bands at 1,240 k-points) on 16 vCPUs (AMD EPYC), summing to 2.0 min.", "BoltzTraP2, band interpolation and Boltzmann transport, 4 runs (7 atoms): from 9 s (4 bands, 128 irreducible k-points) to 42 s (5 bands, 2,480 irreducible k-points) on 4 vCPUs (AMD EPYC), summing to 75 s.", "Together these used 38 vCPU-minutes."]}}